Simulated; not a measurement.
{"series": "Ions by the loss of F from RuF2(CO)ₙ, in the gas", "what_changes": "the number of CO ligands, n", "about": "These values are gathered from the members' own records, and the series may have further members that aren't given here. A pair of members is compared in the methods that have both. The methods disagree on it if two put it in opposite orders, each by more than any stated margin, and it's otherwise too close to tell if one is within that margin. Signs are counted likewise. A percentage is null where the mean size is within the margin. Agreement between methods doesn't show that they're right.", "quantities": [{"quantity": "the threshold at 0 K of dissociative attachment, with the electron on what is lost, in eV", "methods_and_checks": ["A threshold is the least energy that an electron has to bring for the parts at rest, with no barrier or resonance calculated, and a negative one means that the step gives out energy. Single points in PySCF, in a triple-zeta basis with diffuse functions (quadruple zeta for CCSD(T)), on ωB97X-D3(BJ) structures, with a shared spin–orbit shift and, unless the value is vertical, zero-point energy. A member may never have been made. Each ion has the lowest form that any start reached. Other isomers weren't searched for, and may lie lower. Thresholds of attachment aren't checked against measurements."], "members": [{"member": "e⁻ + RuF2 → RuF + F⁻", "ωB97M-V": 1.7, "PBE0-D3(BJ)": 1.93, "r²SCAN-D4": 2.15, "B2GP-PLYP-D3(BJ)": 1.83, "CCSD(T)": 2.0}, {"member": "e⁻ + RuF2(CO) → RuF(CO) + F⁻", "ωB97M-V": 0.95, "PBE0-D3(BJ)": 0.96, "r²SCAN-D4": 1.17, "B2GP-PLYP-D3(BJ)": 0.78, "CCSD(T)": 0.87}, {"member": "e⁻ + RuF2(CO)2 → RuF(CO)2 + F⁻", "note": "The triplet of RuF2(CO)2 lies too close to its singlet to be sure of its spin.", "ωB97M-V": -0.02, "PBE0-D3(BJ)": -0.02, "r²SCAN-D4": 0.18, "B2GP-PLYP-D3(BJ)": -0.18, "CCSD(T)": -0.04}, {"member": "e⁻ + RuF2(CO)4 → RuF(CO)4 + F⁻", "ωB97M-V": 0.65, "PBE0-D3(BJ)": 0.53, "r²SCAN-D4": 0.66, "B2GP-PLYP-D3(BJ)": 0.44}], "agreement": {"margin": 0.05, "all methods": {"on_each_member's_sign": {"agree": 3, "disagree": 1}, "on_each_pair's_order": {"agree": 6, "disagree": 0}}, "PBE0-D3(BJ) against ωB97M-V": {"on_each_member's_sign": {"agree": 3, "disagree": 0, "too_close_to_tell": 1}, "on_each_pair's_order": {"agree": 6, "disagree": 0}, "mean_difference": 0.03, "mean_absolute_difference_as_percent_of_the_mean_size": 10.8, "mean_absolute_difference_in_changes_between_members_as_percent_of_their_mean_size": 19.4}, "r²SCAN-D4 against ωB97M-V": {"on_each_member's_sign": {"agree": 3, "disagree": 0, "too_close_to_tell": 1}, "on_each_pair's_order": {"agree": 6, "disagree": 0}, "mean_difference": 0.22, "mean_absolute_difference_as_percent_of_the_mean_size": 26.5, "mean_absolute_difference_in_changes_between_members_as_percent_of_their_mean_size": 24.5}, "B2GP-PLYP-D3(BJ) against ωB97M-V": {"on_each_member's_sign": {"agree": 3, "disagree": 0, "too_close_to_tell": 1}, "on_each_pair's_order": {"agree": 6, "disagree": 0}, "mean_difference": -0.102, "mean_absolute_difference_as_percent_of_the_mean_size": 20.2, "mean_absolute_difference_in_changes_between_members_as_percent_of_their_mean_size": 18.9}, "CCSD(T) against ωB97M-V": {"on_each_member's_sign": {"agree": 2, "disagree": 0, "too_close_to_tell": 1}, "on_each_pair's_order": {"agree": 3, "disagree": 0}, "mean_difference": 0.0667, "mean_absolute_difference_as_percent_of_the_mean_size": 15.0, "mean_absolute_difference_in_changes_between_members_as_percent_of_their_mean_size": 22.1}}}, {"quantity": "the threshold at 0 K of dissociative ionisation, in eV", "methods_and_checks": ["A threshold is the least energy that an electron has to bring for the parts at rest, with no barrier or resonance calculated, and a negative one means that the step gives out energy. Single points in PySCF, in a triple-zeta basis with diffuse functions (quadruple zeta for CCSD(T)), on ωB97X-D3(BJ) structures, with a shared spin–orbit shift and, unless the value is vertical, zero-point energy. A member may never have been made. Each ion has the lowest form that any start reached. Other isomers weren't searched for, and may lie lower. The check that follows covers only the members that are marked as within it. On 16 measured thresholds of dissociative ionisation (of halomethanes, three hydrides and three carbonyls), ωB97M-V is off by a mean of 0.25 eV (2.1%), which passes the limit of 3% that was set beforehand, as do its trends."], "members": [{"member": "e⁻ + RuF2 → RuF⁺ + F + 2 e⁻", "ωB97M-V": 13.35, "PBE0-D3(BJ)": 13.36, "r²SCAN-D4": 13.6, "B2GP-PLYP-D3(BJ)": 13.4, "CCSD(T)": 13.48}, {"member": "e⁻ + RuF2(CO) → RuF(CO)⁺ + F + 2 e⁻", "note": "The quintet of RuF(CO)⁺ lies too close to its triplet to be sure of its spin.", "ωB97M-V": 12.86, "PBE0-D3(BJ)": 12.95, "r²SCAN-D4": 13.25, "B2GP-PLYP-D3(BJ)": 12.99, "CCSD(T)": 13.05}, {"member": "e⁻ + RuF2(CO)2 → RuF(CO)2⁺ + F + 2 e⁻", "note": "The triplet of RuF2(CO)2 lies too close to its singlet to be sure of its spin. The triplet of RuF(CO)2⁺ lies too close to its singlet to be sure of its spin.", "ωB97M-V": 12.27, "PBE0-D3(BJ)": 12.41, "r²SCAN-D4": 12.75, "B2GP-PLYP-D3(BJ)": 12.55, "CCSD(T)": 12.52}, {"member": "e⁻ + RuF2(CO)4 → RuF(CO)4⁺ + F + 2 e⁻", "ωB97M-V": 11.45, "PBE0-D3(BJ)": 11.38, "r²SCAN-D4": 11.7, "B2GP-PLYP-D3(BJ)": 11.47}], "agreement": {"margin": 0.05, "all methods": {"on_each_member's_sign": {"agree": 4, "disagree": 0}, "on_each_pair's_order": {"agree": 6, "disagree": 0}}, "PBE0-D3(BJ) against ωB97M-V": {"on_each_member's_sign": {"agree": 4, "disagree": 0}, "on_each_pair's_order": {"agree": 6, "disagree": 0}, "mean_difference": 0.0425, "mean_absolute_difference_as_percent_of_the_mean_size": 0.6, "mean_absolute_difference_in_changes_between_members_as_percent_of_their_mean_size": 11.3}, "r²SCAN-D4 against ωB97M-V": {"on_each_member's_sign": {"agree": 4, "disagree": 0}, "on_each_pair's_order": {"agree": 6, "disagree": 0}, "mean_difference": 0.343, "mean_absolute_difference_as_percent_of_the_mean_size": 2.7, "mean_absolute_difference_in_changes_between_members_as_percent_of_their_mean_size": 13.2}, "B2GP-PLYP-D3(BJ) against ωB97M-V": {"on_each_member's_sign": {"agree": 4, "disagree": 0}, "on_each_pair's_order": {"agree": 6, "disagree": 0}, "mean_difference": 0.12, "mean_absolute_difference_as_percent_of_the_mean_size": 1.0, "mean_absolute_difference_in_changes_between_members_as_percent_of_their_mean_size": 13.7}, "CCSD(T) against ωB97M-V": {"on_each_member's_sign": {"agree": 3, "disagree": 0}, "on_each_pair's_order": {"agree": 3, "disagree": 0}, "mean_difference": 0.19, "mean_absolute_difference_as_percent_of_the_mean_size": 1.5, "mean_absolute_difference_in_changes_between_members_as_percent_of_their_mean_size": 11.1}}}, {"quantity": "the threshold at 0 K of dissociative attachment, with the electron on what remains, in eV", "methods_and_checks": ["A threshold is the least energy that an electron has to bring for the parts at rest, with no barrier or resonance calculated, and a negative one means that the step gives out energy. Single points in PySCF, in a triple-zeta basis with diffuse functions (quadruple zeta for CCSD(T)), on ωB97X-D3(BJ) structures, with a shared spin–orbit shift and, unless the value is vertical, zero-point energy. A member may never have been made. Each ion has the lowest form that any start reached. Other isomers weren't searched for, and may lie lower. Thresholds of attachment aren't checked against measurements."], "members": [{"member": "e⁻ + RuF2 → RuF⁻ + F", "ωB97M-V": 3.91, "PBE0-D3(BJ)": 3.9, "r²SCAN-D4": 3.99, "B2GP-PLYP-D3(BJ)": 3.86, "CCSD(T)": 3.77}, {"member": "e⁻ + RuF2(CO) → RuF(CO)⁻ + F", "ωB97M-V": 2.11, "PBE0-D3(BJ)": 1.95, "r²SCAN-D4": 2.12, "B2GP-PLYP-D3(BJ)": 1.66, "CCSD(T)": 1.86}, {"member": "e⁻ + RuF2(CO)2 → RuF(CO)2⁻ + F", "note": "ωB97M-V is 0.41 eV from CCSD(T) for this value, so the main value is unsure. The triplet of RuF2(CO)2 lies too close to its singlet to be sure of its spin.", "ωB97M-V": 0.94, "PBE0-D3(BJ)": 0.74, "r²SCAN-D4": 0.93, "B2GP-PLYP-D3(BJ)": 0.18, "CCSD(T)": 0.53}, {"member": "e⁻ + RuF2(CO)4 → RuF(CO)4⁻ + F", "note": "ωB97M-V lies 0.31 eV outside the other functionals' range for this value, so the main value is unsure. In smaller compounds of transition metals where it did so, CCSD(T) usually lay towards the others.", "ωB97M-V": 1.5, "PBE0-D3(BJ)": 1.12, "r²SCAN-D4": 1.19, "B2GP-PLYP-D3(BJ)": 0.88}], "agreement": {"margin": 0.05, "all methods": {"on_each_member's_sign": {"agree": 4, "disagree": 0}, "on_each_pair's_order": {"agree": 6, "disagree": 0}}, "PBE0-D3(BJ) against ωB97M-V": {"on_each_member's_sign": {"agree": 4, "disagree": 0}, "on_each_pair's_order": {"agree": 6, "disagree": 0}, "mean_difference": -0.188, "mean_absolute_difference_as_percent_of_the_mean_size": 8.9, "mean_absolute_difference_in_changes_between_members_as_percent_of_their_mean_size": 12.1}, "r²SCAN-D4 against ωB97M-V": {"on_each_member's_sign": {"agree": 4, "disagree": 0}, "on_each_pair's_order": {"agree": 6, "disagree": 0}, "mean_difference": -0.0575, "mean_absolute_difference_as_percent_of_the_mean_size": 4.8, "mean_absolute_difference_in_changes_between_members_as_percent_of_their_mean_size": 12.5}, "B2GP-PLYP-D3(BJ) against ωB97M-V": {"on_each_member's_sign": {"agree": 4, "disagree": 0}, "on_each_pair's_order": {"agree": 6, "disagree": 0}, "mean_difference": -0.47, "mean_absolute_difference_as_percent_of_the_mean_size": 22.2, "mean_absolute_difference_in_changes_between_members_as_percent_of_their_mean_size": 24.2}, "CCSD(T) against ωB97M-V": {"on_each_member's_sign": {"agree": 3, "disagree": 0}, "on_each_pair's_order": {"agree": 3, "disagree": 0}, "mean_difference": -0.267, "mean_absolute_difference_as_percent_of_the_mean_size": 11.5, "mean_absolute_difference_in_changes_between_members_as_percent_of_their_mean_size": 9.1}}}]}